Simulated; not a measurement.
{"formula": "HfTeSe", "space_group": "P2_1/m", "property": "relaxed structure and formation energy", "method": {"name": "r²SCAN+rVV10", "program": "dft", "known_error": "On layered crystals in our tests, it missed measured formation enthalpies by 0.08 eV per atom and volumes by 1.9% on average. Its competing phases and elements may have used any of our builds. Put on one zero, their energies agreed within 0.13 meV per atom in nine of ten, but about one magnetic run in fifty ended in another state."}, "notes": ["A learned potential took the relaxation's first steps, and DFT finished it. No distortion of lower symmetry was looked for, except any that an order of spins or orbitals brings, so the crystal may be unstable against one.", "The values with spin–orbit coupling rest on a further run, with no atom moved. All the others leave it out.", "The hull is built from a list of measured and predicted phases of these elements, in the same method. Most of those were relaxed by a learned potential and then loosely by DFT, which in a few left the potential's cell as it was.", "In our tests the cohesive energies of 22 transition metals missed by 0.4 eV per atom on average, and a compound carries its elements' errors in proportion.", "The formation energy is relative to hcp Hf, trigonal Te and trigonal Se."], "caution": "Some of these results are doubtful; see the notes after them.", "values": {"formation_energy_eV_per_atom": -1.253, "energy_above_hull_meV_per_atom": 10, "cohesive_energy_eV_per_atom": 5.22, "band_gap_eV": 0.0, "states_at_fermi_level_per_eV_per_atom": 0.016, "unenhanced_sommerfeld_coefficient_mJ_per_K2_per_mol_of_atoms": 0.04, "density_g_per_cm3": 7.45, "volume_Å3_per_atom": 28.61, "magnetic_order": "none", "formation_energy_with_spin_orbit_eV_per_atom": -1.25, "band_gap_with_spin_orbit_eV": 0.0, "states_at_fermi_level_with_spin_orbit_per_eV_per_atom": 0.04, "dimensions_of_bonding": 2, "is_polar": false, "nearest_neighbours_Å": {"Hf–Se": 2.66, "Hf–Te": 2.88}, "neighbours": {"Hf": "3 Se (2 at 2.66 and 1 at 2.67 Å) and 3 Te (1 at 2.88 and 2 at 2.89 Å) [HfSe₃Te₃ octahedron, angles 84 to 93°]", "Te": "3 Hf (1 at 2.88 and 2 at 2.89 Å)", "Se": "3 Hf (2 at 2.66 and 1 at 2.67 Å)"}, "shortest_distances_of_other_pairs_Å": {"Hf–Hf": 3.76}, "lowest_mixture_of_other_formulas": [{"formula": "HfSe2", "space_group": "P-3m1", "share_of_atoms": 0.5, "formation_energy_eV_per_atom": -1.545, "structure_is_from": "the Materials Project"}, {"formula": "HfTe2", "space_group": "P-3m1", "share_of_atoms": 0.5, "formation_energy_eV_per_atom": -0.981, "structure_is_from": "the Materials Project"}], "energy_above_that_mixture_meV_per_atom": 10}, "structure": {"cell": {"a": 6.692, "b": 3.868, "c": 6.633, "beta": 91.86}, "sites": [["Hf", "2e", 0.2409, 0.25, 0.0043], ["Te", "2e", 0.592, 0.25, 0.2668], ["Se", "2e", 0.9085, 0.25, 0.7696]], "relaxed_in": "r²SCAN+rVV10", "before_relaxation": {"source": "a calculated one from the Alexandria database", "space_group": "P2_1/m", "cell": {"a": 6.692, "b": 3.874, "c": 7.15, "beta": 93.24}, "sites": [["Hf", "2e", 0.2414, 0.25, 0.0019], ["Te", "2e", 0.5966, 0.25, 0.254], ["Se", "2e", 0.9005, 0.25, 0.7854]]}}, "notes_on_the_results": {"notes": ["The states at the Fermi level are averaged over about 0.1 eV. The mesh of k-points doesn't resolve so few, so they and the Sommerfeld coefficient are only rough.", "Through its 3 Te and 3 Se, Hf shares edges with 6 Hf.", "The strongest bonds, judged by their lengths, form layers, and the shortest contact between those is Te–Te at 3.88 Å.", "Another structure of this formula, one from the Materials Project in space group P3m1, lies 2 meV per atom below the crystal, which counts as a tie, and its volume is about 2% smaller.", "No lower state came from starting with parallel spins.", "Any gap is under 0.05 eV, as the valence and conduction bands touch or nearly do.", "With spin–orbit coupling it has no gap, as the valence and conduction bands overlap by at least 0.12 eV.", "Its bands, in r²SCAN+rVV10, touch or overlap only slightly, and that functional can close a real gap."]}, "run_times": {"relaxation_and_ground_state": ["The learned potential PET-MAD, first guess at the structure, which DFT may not use (6 atoms): 14 s on 4 vCPUs (AMD EPYC).", "r²SCAN+rVV10 single point, 2 runs (6 atoms): 7 s (48 k-points, spin-polarised) and 20 s (192 k-points, light settings) on 4 vCPUs.", "r²SCAN+rVV10 single point, 2 runs (6 atoms, 192 k-points, spin-polarised, light settings): 4 to 10 s each on 16 vCPUs.", "r²SCAN+rVV10 relaxation, 3 runs (6 atoms): from 7 s (216 k-points, 4 steps) to 29 s (504 k-points, 4 steps) on 16 vCPUs, summing to 48 s.", "r²SCAN+rVV10 single point with band energies, 2 runs (6 atoms, 240 k-points): 20 s (bands at 362 k-points) and 31 s (bands at 1,197 k-points) on 16 vCPUs (Intel Xeon).", "r²SCAN+rVV10 single point with band energies (6 atoms, 240 k-points, bands at 14 k-points): 10 s on 4 vCPUs (AMD EPYC).", "r²SCAN+rVV10 single point with density of states (6 atoms, 128 k-points, 1,024-point k-mesh for the density of states): 16 s on 16 vCPUs (Intel Xeon).", "r²SCAN+rVV10+SOC single point with density of states (6 atoms, 128 k-points, 1,024-point k-mesh for the density of states): 36 s on 16 vCPUs (Intel Xeon).", "r²SCAN+rVV10+SOC single point with band energies (6 atoms, 128 k-points, bands at 14 k-points): 7 s on 16 vCPUs (AMD EPYC).", "Together these used 49 vCPU-minutes."]}}